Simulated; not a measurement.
{"formula": "Cs2BaNpO5", "space_group": "Immm", "property": "relaxed structure and formation energy", "method": {"name": "r²SCAN", "program": "dft", "known_error": "On compounds of Pa to Cm in our tests, with or without rVV10, it missed over 50 measured formation enthalpies by 0.07 to 0.08 eV per atom and 147 volumes by 2.2% on average."}, "notes": ["A learned potential took the relaxation's first steps, and DFT finished it. No distortion of lower symmetry was looked for, except any that an order of spins or orbitals brings, so the crystal may be unstable against one.", "The values with spin–orbit coupling rest on a further run, with no atom moved and the spins started along c. All the others leave it out. With Pa to Cm we haven't tested the coupling's effect on the formation energy against measurement, and it can differ much between functionals and between programs.", "The hull is built from a list of measured and predicted phases of these elements, in the same method. Most of those were relaxed by a learned potential and then loosely by DFT, which in a few left the potential's cell as it was.", "In our tests the cohesive energies of Th to Cm missed by up to 1 eV per atom.", "A label such as O1 counts that element's sites, in the structure's order.", "The formation energy is relative to bcc Cs, bcc Ba, α-Np and O₂ molecules.", "Our list of phases has no other structure of this formula, so none was compared.", "A partly filled 5f shell has several states in r²SCAN, and a calculation can end in one that is up to 0.1 eV per atom above the lowest, with another gap and another ranking of the magnetic orders.", "The moments on neptunium are the spins alone, without the orbital moment, which opposes the spin and is usually as large or larger. The real moments on neptunium, and their order, may be quite different, or they may vanish.", "Neptunium has no stable isotope, so this crystal is radioactive.", "Its gap is called direct or indirect in the zone of the magnetic cell, which is twice as large as the crystal's primitive cell and folds its bands. r²SCAN puts the filled 5f levels of neptunium too high and the empty ones too low, so the real gap may be much wider than r²SCAN's, as it was by 1.5 to 2 eV in our tests of three dioxides.", "With spin–orbit coupling a gap in r²SCAN is usually too narrow, so it needn't be nearer the real one than the gap without.", "r²SCAN can choose the wrong magnetic order, or give one to a crystal that really has none."], "values": {"formation_energy_eV_per_atom": -2.717, "energy_above_hull_meV_per_atom": 29, "cohesive_energy_eV_per_atom": 5.16, "band_gap_eV": 2.01, "gap_is_direct": false, "least_direct_gap_eV": 2.03, "density_g_per_cm3": 6.41, "volume_Å3_per_atom": 20.73, "magnetic_order": "antiferromagnetic", "kind_of_order_is_decided_in_this_method": true, "net_moment_μB_per_formula_unit": 0.0, "formation_energy_with_spin_orbit_eV_per_atom": -2.748, "band_gap_with_spin_orbit_eV": 1.63, "dimensions_of_bonding": 3, "is_polar": false, "nearest_neighbours_Å": {"Np–O": 2.02, "Ba–O": 3.02, "Cs–O": 3.04}, "neighbours": {"Cs": "7 O (2 at 3.04 and 5 at 3.12 Å)", "Ba": "10 O (8 at 3.02 and 2 at 3.07 Å)", "Np": "6 O (4 at 2.02 and 2 at 2.14 Å) [NpO₆ octahedron]", "O1": "2 Np at 2.14 Å (180° apart), 2 Ba at 3.07 Å and 2 Cs at 3.12 Å", "O2": "1 Np at 2.02 Å, 2 Ba at 3.02 Å and 3 Cs (1 at 3.04 and 2 at 3.12 Å)"}, "shortest_distances_of_other_pairs_Å": {"Ba–Np": 3.74, "Cs–Np": 3.78, "Cs–Cs": 3.84}, "lowest_mixture_of_other_formulas": [{"formula": "Ba3NpO6", "space_group": "P2_1/c", "share_of_atoms": 0.37, "formation_energy_eV_per_atom": -3.199, "structure_is_from": "our own calculations"}, {"formula": "Cs4NpO5", "space_group": "I4/m", "share_of_atoms": 0.37, "formation_energy_eV_per_atom": -2.324, "structure_is_by_analogy": true}, {"formula": "Cs2NpO4", "space_group": "I4/mmm", "share_of_atoms": 0.259, "formation_energy_eV_per_atom": -2.701, "structure_is_from": "the Materials Project"}], "energy_above_that_mixture_meV_per_atom": 29}, "structure": {"cell": {"a": 4.286, "b": 6.131, "c": 14.199}, "sites": [["Cs", "4i", 0, 0, 0.2803], ["Ba", "2b", 0, 0.5, 0.5], ["Np", "2d", 0.5, 0, 0.5], ["O", "2c", 0.5, 0.5, 0], ["O", "8l", 0, 0.2608, 0.0983]], "relaxed_in": "r²SCAN", "before_relaxation": {"source": "a calculated one from the Alexandria database", "space_group": "Immm", "cell": {"a": 4.314, "b": 6.219, "c": 14.345}, "sites": [["Cs", "4i", 0, 0, 0.2812], ["Ba", "2b", 0, 0.5, 0.5], ["Np", "2d", 0.5, 0, 0.5], ["O", "2c", 0.5, 0.5, 0], ["O", "8l", 0, 0.2625, 0.0984]]}}, "notes_on_the_results": {"notes": ["Through its 10 O, Ba shares faces with 2 Ba and 4 Np, and corners with 2 Ba. Through its 6 O, Np shares faces with 4 Ba, and corners with 2 Np (Np–O–Np 180°). That count leaves out Cs."]}, "run_times": {"relaxation_and_ground_state": ["The learned potential PET-OMat, first guess at the structure, which DFT may not use (9 atoms): 7 s on 4 vCPUs (Intel Xeon).", "r²SCAN single point, 11 runs: from 5 s (9 atoms, 48 k-points, light settings) to 50 s (9 atoms, 240 k-points, spin-polarised) on 4 vCPUs (Intel Xeon), summing to 4.2 min.", "r²SCAN single point, 7 runs (spin-polarised): from 21 s (18 atoms, 36 k-points, light settings) to 36 s (18 atoms, 120 k-points) on 16 vCPUs (Intel Xeon), summing to 3.0 min.", "r²SCAN relaxation (9 atoms, 48 k-points, spin-polarised, 6 steps): 82 s on 4 vCPUs (Intel Xeon).", "r²SCAN single point with band energies, 3 runs (18 atoms, spin-polarised): from 12 s (3×3×3 k-mesh, bands at 11 k-points) to 61 s (120 k-points, bands at 77 k-points) on 16 vCPUs, summing to 1.9 min.", "r²SCAN+SOC single point with band energies, 2 runs (18 atoms, 3×3×3 k-mesh): 3.4 min (bands at 11 k-points) and 14 min (with a search for the band edges over many further k-points) on 16 vCPUs (Intel Xeon).", "Together these used 6.4 vCPU-hours."]}}